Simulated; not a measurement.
{"formula": "LaCu3Co4O12", "space_group": "Im-3", "property": "magnetic ground state among collinear orders", "method": {"name": "r²SCAN+U (U = 3 eV on Cu and 2.3 eV on Co)", "program": "dft", "known_error": "On oxides and halides with a U in our tests, it told rightly whether a magnet has a net moment or is an antiferromagnet in 158 of 184, missed measured ordered moments by 0.3 μB on average, and gave an order to 10 of 11 that really have none. Its competing phases and elements may have used one too. Put on one zero, their energies agreed within 0.13 meV per atom in nine of ten, but about one magnetic run in fifty ended in another state."}, "notes": ["In a compound of low-spin Fe, Co or Ni without moments, the gap in r²SCAN+U can be too wide as well as too narrow."], "caution": "Some of these results are doubtful; see the notes after them.", "structure": {"cell": {"a": 7.176}, "sites": [["La", "2a", 0, 0, 0], ["Cu", "6b", 0, 0.5, 0.5], ["Co", "8c", 0.25, 0.25, 0.25], ["O", "24g", 0, 0.1767, 0.3108]], "relaxed_in": "r²SCAN+U (U = 3 eV on Cu and 2.3 eV on Co)", "starting_structure": "a calculated one from the Alexandria database"}, "values": {"magnetic_order": "none", "kind_of_order_is_decided_in_this_method": true, "net_moment_μB_per_formula_unit": 0.0, "list_of_orders": [{"order": "weak moments", "energy_meV_per_magnetic_atom": 0}, {"order": "no moments", "energy_meV_per_magnetic_atom": 115}]}, "ground_state": {"method": "r²SCAN+U", "program": "dft", "energy_above_hull_meV_per_atom": 31}, "notes_on_the_results": {"notes": ["By their coarse meshes of k-points, the list's energies can be several meV off.", "It has no moments but a trace, of 0.07 μB. Its two spins still fill differently shaped orbitals. That is a mixture of low and high spin, which this method can give near a spin crossover, and which may not be real.", "This is the lowest state found from six collinear starts. The list's distances and energies, per magnetic atom, are from rougher runs with fewer k-points, on the structure relaxed from parallel spins. With the two compared states relaxed and with the full k-points, the best other state whose large spins aren't parallel lies 103 meV per magnetic atom higher. The atoms that count as magnetic here are 1/3 of the Cu.", "A run that starts from free atoms' orbitals, with high parallel spins, ends instead in a metal with moments of 1.9 μB. That lies 29 meV per atom above the lowest state that a search of the orbitals finds, with both on a starting guess that a learned potential had relaxed and DFT hadn't."]}}